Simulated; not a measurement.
{"formula": "CaBiMn2O6", "space_group": "Pmn2_1", "property": "band gap", "method": {"name": "HSE06, without phonons or spin–orbit coupling", "program": "dft", "known_error": "In our tests HSE06 and r²SCAN disagreed on which magnets are half-metals, as on Co₂MnSi and Co₂FeSi, and we have no test of one spin's gap against measurement."}, "notes": ["HSE06 exaggerates a metal's splitting of the spins, and can make a half-metal of one that really has no such gap, or no moments.", "The calculation keeps the crystal's symmetry, so it could miss a gap that needs orbitals or charges to order, or atoms to pair.", "The remaining notes are on the crystal's structure and ground state.", "r²SCAN+U can choose the wrong magnetic order, or give one to a crystal that really has none."], "caution": "The crystal's structure or ground state is in some doubt; see the notes after the results.", "values": {"band_gap_eV": 0.0, "gap_of_one_spin_eV": 3.43, "sizes_of_the_largest_moments_within_atomic_spheres_μB": {"Mn": 3.16}}, "structure": {"cell": {"a": 7.599, "b": 5.468, "c": 5.374}, "sites": [["Ca", "2a", 0, 0.2049, 0], ["Bi", "2a", 0, 0.703, 0.4813], ["Mn", "4b", 0.2497, 0.2479, 0.4902], ["O", "2a", 0, 0.2701, 0.5677], ["O", "2a", 0, 0.7707, 0.9117], ["O", "4b", 0.2091, 0.4618, 0.2011], ["O", "4b", 0.21, 0.9608, 0.2806]], "relaxed_in": "r²SCAN+U (U = 1.7 eV on Mn)", "starting_structure": "a calculated one from the Alexandria database"}, "ground_state": {"method": "r²SCAN+U", "program": "dft", "energy_above_hull_meV_per_atom": 22, "band_gap_eV": 0.0, "band_gap_with_spin_orbit_eV": 0.0, "magnetic_order": "ferromagnetic"}, "notes_on_the_results": {"notes": ["It is a half-metal in HSE06: the minority spin has a gap of 3.43 eV, with the Fermi level about 1.1 eV above the gap's lower edge.", "In r²SCAN+U it is a half-metal too.", "The remaining notes are on the crystal's structure and ground state.", "The crystal's relaxation began in space group Cm with 10 atoms in the primitive cell, and didn't keep that symmetry.", "The crystal comes out as a metal with its U, which suits insulators: a U favours moments, and an order of charges or orbitals that would open a gap can be missed."]}, "run_times": {"this_property": ["HSE06 single point with band energies, 2 runs (20 atoms, 64 k-points, bands at 7 k-points, spin-polarised): 2.3 to 2.5 min each on 16 vCPUs (AMD EPYC).", "PBEsol+U single point, 6 runs (20 atoms, 18 k-points, spin-polarised): 11 to 13 s each on 4 vCPUs (AMD EPYC), summing to 71 s.", "PBEsol+U search for the lowest filling of the orbitals (20 atoms, 18 k-points, spin-polarised, light settings): 2.0 min on 4 vCPUs (AMD EPYC).", "Together these used 88 vCPU-minutes."]}}